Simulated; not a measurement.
{"formula": "La4Pt2O", "space_group": "I4/mmm", "property": "orbital make-up of the electronic states", "method": {"name": "r²SCAN, with Löwdin's projections of the states", "program": "our DFT code", "known_error": "In our tests on 61 crystals, our DFT code and VASP agreed within 0.05 eV on a centre and 1 point on a share nine times in ten, but another choice of orbitals often changes a share by 10 to 60% of itself, and typically moves a centre by 0.1 eV, or by 0.3 for an early metal's d and 0.7 for a metal's p."}, "notes": ["Our DFT code projects the states on free atoms' orbitals, made orthogonal by Löwdin's method, and our own script averages over energy, so counts and shares are approximate.", "A shell's centre is the mean energy of the middle 80% of its filled states, over all its element's atoms, and its marks are the means around their 10% and 90% points. Its count includes its share of the bonds, so a formally empty shell has one too.", "What a shell has below the lowest energy that is counted, as in the 2s bands of N, O and F, is left out, so its count can be short.", "Energies are from the Fermi level, and states are counted down to −12 eV. A shell may have gaps between its marks, so its centre is a mean and needn't be a level. Weight in a distant band can pull a mark far out, and the centre too.", "Densities of states are of both spins, and are converged to about 5%, except beside narrow peaks and in dips. Those at the Fermi level are averaged over about 0.1 eV, so beside a steep edge they take in its tail.", "The rest of the states lies in shells that aren't named, such as most elements' outer s, or in no orbital, as between the atoms. Most metals' empty p shells aren't projected on, so their neighbours' counts and shares take in part of that weight.", "The d shell of La is wide enough to take in part of the neighbours' states, so its weight in the filled states and at the Fermi level can be too high.", "The f shell of La is empty in the free atom, so its count is mixed in from other states, and its weight in the filled states and at the Fermi level depends much on the projection.", "These states are calculated without spin–orbit coupling, which would split Pt 5d."], "values": {"filled_shells": {"La 5d": {"electrons_per_atom": 2.0, "centre_eV": -2.19, "lower_mark_eV": -5.0, "upper_mark_eV": -0.2}, "La 4f": {"electrons_per_atom": 0.2, "centre_eV": -2.68, "lower_mark_eV": -4.8, "upper_mark_eV": -0.3}, "Pt 5d": {"electrons_per_atom": 8.9, "centre_eV": -3.38, "lower_mark_eV": -3.9, "upper_mark_eV": -3.0}, "O 2p": {"electrons_per_atom": 4.7, "centre_eV": -5.19, "lower_mark_eV": -5.9, "upper_mark_eV": -4.1}}, "states_at_the_fermi_level_per_eV_per_atom": 0.69, "mean_states_per_eV_per_atom_in_ranges_from_the_fermi_level": {"−1.5 to 0 eV": 0.57, "−0.3 to 0 eV": 0.68, "0 to 0.3 eV": 0.85, "0 to 1.5 eV": 0.92}, "shares_at_the_fermi_level_percent": {"La 5d": 71, "Pt 5d": 7, "La 4f": 6, "the rest": 17}, "states_at_the_fermi_level_per_eV_per_atom_of_its_element": {"La 5d": 0.85, "La 4f": 0.067, "Pt 5d": 0.16, "O 2p": 0.014}}, "structure": {"cell": {"a": 4.938, "c": 14.858}, "sites": [["La", "4c", 0, 0.5, 0], ["La", "4e", 0, 0, 0.1881], ["Pt", "4e", 0, 0, 0.372], ["O", "2a", 0, 0, 0]], "relaxed_in": "r²SCAN", "starting_structure": "a calculated one from the Alexandria database"}, "ground_state": {"method": "r²SCAN", "program": "our DFT code", "energy_above_hull_meV_per_atom": 70, "magnetic_order": "none"}, "notes_on_the_results": {"notes": ["Within 1.5 eV of the Fermi level the density of states, per eV and atom and averaged over about 0.1 eV, is highest (1.71) at the upper end of that range. Within 1.5 eV of the Fermi level it is lowest (0.070) at the lower end of that range."]}, "run_times": {"this_property": ["Our DFT code, r²SCAN single point with density of states (7 atoms, 8×8×8 k-mesh, 14×14×14 k-mesh for the density of states): 29 s on 16 vCPUs (Intel Xeon)."]}}